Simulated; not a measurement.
{"formula": "KPO3", "space_group": "P2_1/c", "property": "band gap under pressure", "method": {"name": "r²SCAN, from cells of slightly less and more volume with the shape and atoms relaxed, at 0 K", "program": "dft", "known_error": "In our tests of r²SCAN on nine mostly stiff crystals without moments, the gap's dE/d ln V was on average 1.0 eV from the measured one and its dE/dP 7 meV per GPa, though a soft crystal's error per GPa can be many times that."}, "notes": ["The remaining notes are on the crystal's structure and ground state.", "The gap in r²SCAN is typically 20 to 30% too narrow, by our tests."], "values": {"gap_slope_with_pressure_meV_per_GPa": 109, "gap_slope_with_log_volume_eV": -3.06, "least_direct_gap_slope_with_log_volume_eV": -3.06, "hydrostatic_bulk_modulus_GPa": 28.1}, "structure": {"cell": {"a": 10.27, "b": 4.562, "c": 14.079, "beta": 101.05}, "sites": [["K", "4e", 0.0661, 0.2198, 0.1735], ["K", "4e", 0.3944, 0.7361, 0.6314], ["P", "4e", 0.2157, 0.2006, 0.4448], ["P", "4e", 0.3122, 0.6988, 0.3475], ["O", "4e", 0.0826, 0.2238, 0.3815], ["O", "4e", 0.2002, 0.7173, 0.2631], ["O", "4e", 0.236, 0.2289, 0.0495], ["O", "4e", 0.276, 0.6249, 0.939], ["O", "4e", 0.3238, 0.1236, 0.8954], ["O", "4e", 0.448, 0.7255, 0.8335]], "relaxed_in": "r²SCAN", "starting_structure": "a calculated one from the Materials Project"}, "ground_state": {"method": "r²SCAN", "program": "dft", "energy_above_hull_meV_per_atom": 0, "band_gap_eV": 5.89, "magnetic_order": "none"}, "notes_on_the_results": {"notes": ["With 2% less and more volume (steps of 0.02 in ln V), and the shape and atoms relaxed, the pressure changes by +0.59 and −0.53 GPa, which is a bulk modulus of 28.1 GPa. Each 1% of volume changes a by 0.60%, b by 0.17% and c by 0.26%, and the angles too.", "The r²SCAN gap changes by +61 meV when squeezed and by −61 meV when stretched, so dE/d ln V is −3.06 eV and dE/dP is 108.7 meV per GPa.", "The gap stays direct, so the least direct gap has nearly the same slope."]}, "run_times": {"this_property": ["r²SCAN relaxation in a fixed cell, 7 runs (40 atoms, 60 k-points): from 51 s (3 steps) to 2.4 min (7 steps) on 16 vCPUs (Intel Xeon), summing to 9.3 min.", "r²SCAN single point with band energies, 3 runs (40 atoms, 16 k-points): from 29 s to 39 s (both of those: bands at 42 k-points) on 16 vCPUs (Intel Xeon), summing to 98 s.", "Together these used 2.9 vCPU-hours."]}}